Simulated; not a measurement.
{"material": "amorphous Si₆₉Al₃₁ oxynitride with 65% N", "nominal_atomic_percent": {"Al": 12.96, "N": 37.83, "O": 20.37, "Si": 28.84}, "how_its_cells_were_made": "The learned potential PET-MAD-S 1.6 cooled 6 melts of about 100 atoms (starting temperature 3700 to 4300 K) at 81 to 94 K/ps, with its pressure corrected to DFT's, to 45% of their starting temperature, and then to 300 K in a few ps. VASP, in r²SCAN+rVV10 without spin, then relaxed each glass's atoms and volume at 0 K. Springs kept the hot anions from pairing. So fast a quench leaves more disorder than a real glass has, and the composition may really crystallise or unmix.", "cell": "Number 3 of 6. One cell's values scatter about the glass's.", "atoms_in_the_cell": {"Al": 13, "N": 37, "O": 20, "Si": 28}, "structure": {"method": "A learned potential's quench, last relaxed in r²SCAN+rVV10 by our DFT code.", "cubic_cell_side_angstrom": 10.276, "positions_angstrom": {"Al": [[2.86, 4.39, 5.09], [7.9, 6.04, 0.66], [0.74, 2.05, 4.42], [5.07, 2.6, 2.24], [8.09, 9.95, 4.46], [7.12, 5.32, 6.16], [8.23, 0.58, 8.83], [3.26, 8.5, 2.61], [10.16, 2.13, 7.68], [0.29, 7.98, 3.28], [4.74, 0.15, 3.36], [6.67, 8.99, 7.27], [8.36, 6.66, 3.72]], "N": [[7.81, 4.94, 7.86], [9.25, 6.1, 9.77], [0.13, 3.68, 3.67], [4.01, 0.69, 9.36], [6.58, 0.36, 8.09], [10.21, 8.5, 1.6], [1.1, 4.84, 0.95], [5.82, 1.09, 1.34], [1.22, 0.79, 3.06], [1.2, 7.4, 9.48], [0.71, 0.38, 5.44], [6.56, 6.37, 4.41], [9.1, 8.26, 4.51], [7.67, 7.44, 1.91], [3.44, 4.19, 6.77], [5.28, 8.57, 0.52], [9.54, 0.37, 7.63], [0.46, 8.01, 6.71], [6.92, 4.32, 0.25], [5.2, 8.11, 7.95], [4.54, 1.84, 6.73], [5.65, 3.2, 8.6], [5.07, 1.85, 3.99], [1.57, 10.13, 0.17], [2.88, 6.63, 7.59], [5.13, 8.55, 3.2], [7.9, 9.97, 2.68], [8.03, 7.6, 7.19], [3.16, 4.26, 9.4], [2.0, 9.54, 7.81], [3.47, 0.01, 4.74], [6.32, 3.67, 5.76], [8.97, 5.7, 5.41], [6.51, 3.74, 3.03], [8.19, 10.07, 0.21], [3.55, 0.02, 1.89], [4.18, 3.77, 1.24]], "O": [[8.51, 2.48, 8.82], [1.9, 8.48, 3.83], [2.44, 7.69, 1.4], [1.48, 1.84, 8.43], [5.47, 5.65, 6.95], [7.08, 7.08, 9.59], [0.95, 4.96, 8.36], [8.74, 4.82, 1.9], [1.39, 5.28, 5.35], [5.43, 6.19, 2.07], [10.22, 3.1, 6.14], [6.59, 9.09, 5.38], [7.71, 1.43, 4.72], [4.36, 7.54, 5.5], [10.17, 6.27, 3.08], [4.9, 5.99, 9.75], [1.98, 2.33, 1.02], [2.55, 2.61, 4.81], [8.27, 2.22, 1.59], [4.11, 4.91, 3.99]], "Si": [[8.2, 6.46, 8.47], [0.12, 4.78, 2.38], [5.02, 3.6, 6.92], [1.26, 8.46, 0.53], [5.95, 7.75, 1.89], [2.54, 3.8, 0.63], [5.56, 5.26, 3.43], [5.19, 1.3, 8.2], [7.37, 3.7, 8.89], [9.32, 7.39, 6.04], [5.47, 7.47, 9.46], [7.59, 3.65, 1.67], [6.57, 2.56, 4.56], [4.69, 0.0, 0.54], [5.69, 7.87, 4.69], [3.8, 1.57, 5.25], [1.71, 7.84, 7.91], [0.51, 9.79, 6.9], [1.96, 0.81, 1.56], [4.82, 4.35, 9.98], [2.25, 0.49, 8.97], [0.6, 5.8, 9.76], [8.61, 8.95, 1.46], [7.51, 0.76, 1.44], [1.84, 10.09, 4.34], [4.44, 6.92, 7.02], [10.25, 4.51, 5.22], [2.58, 4.95, 7.98]]}}, "density": {"method": "The volume that VASP's r²SCAN+rVV10 gave after the learned potential's quench.", "known_error": "It was 4% from the measured density (root mean square) in 45 oxide glasses and dense films.", "g_per_cm3": 3.02}, "thermal_conductivity": {"method": "Calculated by the harmonic theory of Allen and Feldman, in r²SCAN+rVV10 without spin, by our plane-wave PAW DFT code. That relaxed the cell's atoms again at its volume, to 0.003 eV/Å, and found its force constants by perturbation theory, at 500 eV and Γ. They were interpolated to 4×4×4 wavevectors, with the long-ranged forces of the Born charges. A mode's diffusivity sums its couplings to the others by the heat flux, and we gave that sum's delta function a Gaussian's standard deviation of 1.8 meV, which is four spacings of the lower half of the modes. The modes have Bose–Einstein statistics, and the structure is frozen at every temperature. Anharmonicity, the long free paths of sound waves, any electrons' heat and a film's interfaces are left out.", "known_error": "It usually reads low, and it failed its check on films. For about 55 bulk oxide glasses at room temperature, it gave a median 0.8 of the measured value, and 0.65 to 1.1 for eight in ten. About a quarter of those were measured as diffusivities, which we multiplied by our own heat capacities. For 19 oxide and nitride films the median was 0.8 too, but that range was 0.5 to 1.6, and it predicted the changes between one laboratory's films no better than assuming none. In–Zn and In–Ga–Zn oxides read 0.45 to 0.75, and no oxide of Hf or Zr could be checked. Other temperatures are nearly unchecked, and the cold values can be much lower still, as Si₃N₄'s was at 100 K.", "cautions": ["Some of these results are doubtful; see the notes after them."], "at_300_k_w_per_m_k": 1.32, "along_x_y_and_z_at_300_k_w_per_m_k": [1.21, 1.31, 1.46], "by_temperature_w_per_m_k": {"100 K": 0.491, "150 K": 0.789, "200 K": 1.02, "250 K": 1.19, "300 K": 1.32, "400 K": 1.5, "500 K": 1.61, "600 K": 1.67}, "notes_on_the_results": {"cautions": ["In this cell, halving or doubling the Gaussian changes the value at 100 K by 15%."]}}, "dielectric_response": {"method": "Perturbation theory in r²SCAN+rVV10 by our DFT code, on a shifted 2×2×2 mesh, with the ions' part from the harmonic modes at Γ. One soft mode can dominate that part in a cell.", "known_error": "These weren't themselves checked against measurements. In 356 oxide cells both constants were a median 2% above those of a method in VASP, whose static constant erred by about 25% against measured oxides. That one was 1.6 to 1.8 times too high for five of nine films with much La or Zr, and only 0.4 to 0.6 of the four highest measured constants, those of Nb₂O₅, SrTa₂O₆, LaLuO₃ and a bismuth borate.", "electronic_dielectric_constant": 3.6, "static_dielectric_constant": 8.54, "mean_born_charges_e": {"Al": 2.83, "N": -2.35, "O": -1.99, "Si": 3.21}}, "run_times": ["r²SCAN+rVV10 relaxation, perturbation theory with a field and Allen–Feldman sums in our DFT code (98 atoms): 352 s on 16 vCPUs (AMD EPYC)."]}